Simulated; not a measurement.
{"formula": "CaPa2MoO8", "space_group": "Cmmm", "property": "lattice thermal conductivity", "of": {"temperature_K": 300}, "method": {"name": "harmonic phonons by finite displacements in r²SCAN", "program": "Our DFT code for the forces and phonopy 4.13 for the interpolation, with our own scripts for the force constants and sums", "known_error": "In our tests of r²SCAN, 11 of 136 crystals with a measured structure had an imaginary mode, and in 7 crystals whose lowest mode was at 20i to 73i cm⁻¹, VASP's lay within 9 cm⁻¹ of it."}, "notes": ["Wavevectors q are in the reciprocal axes of the conventional cell.", "The vibrations are calculated without spin–orbit coupling, which can shift them with such heavy atoms.", "The remaining notes are on the crystal's structure and ground state.", "Few compounds of Pa have been made, so a missing competing phase is likelier than usual.", "r²SCAN can choose the wrong magnetic order, or give one to a crystal that really has none."], "caution": "The crystal's structure or ground state is in some doubt; see the notes after the results.", "structure": {"cell": {"a": 6.952, "b": 7.021, "c": 7.019}, "sites": [["Ca", "2a", 0, 0, 0], ["Pa", "4l", 0, 0.5, 0.2534], ["Mo", "2d", 0, 0, 0.5], ["O", "4i", 0, 0.3198, 0], ["O", "4j", 0, 0.3023, 0.5], ["O", "8o", 0.1923, 0, 0.285]], "relaxed_in": "r²SCAN", "starting_structure": "a calculated one from the Alexandria database"}, "values": {"conductivity_W_per_m_K": null}, "ground_state": {"method": "r²SCAN", "program": "our DFT code", "energy_above_hull_meV_per_atom": 175, "magnetic_order": "ferromagnetic", "kind_of_order_is_decided_in_this_method": false}, "notes_on_the_results": {"notes": ["No conductivity was calculated, since the Boltzmann equation needs every phonon to be real.", "There are imaginary modes at 2 of the 6 wavevectors that were calculated. The lowest calculated mode is 37i cm⁻¹ at the zone-boundary point q = (1, 0, 0). It has 78% of its kinetic energy on Pa and 22% on O, and moves the atoms mostly along b. So the crystal would distort at 0 K, unless zero-point motion prevents it. Heat can make such a structure stable, which harmonic phonons can't show.", "The remaining notes are on the crystal's structure and ground state.", "The magnetic order is undecided, since the lowest states are too close to rank with confidence.", "The gap depends on the order: in r²SCAN and on the same k-points, another state, with opposed spins and no net moment, has a gap that is 0.29 eV wider.", "Without a U, the gap in r²SCAN of a compound with moments on an open d shell can be several times too narrow."]}, "run_times": {"this_property": ["Our DFT code, r²SCAN single point, 55 runs (spin-polarised): from 18 s (12 atoms, 288 k-points) to 9.4 min (24 atoms, 144 k-points) on 16 vCPUs, summing to 4.1 h.", "Our DFT code, PBEsol+U single point, 5 runs (12 atoms, spin-polarised): from 12 s (32 k-points, light settings) to 2.6 min (216 k-points) on 4 vCPUs (Intel Xeon), summing to 5.3 min.", "Our DFT code, PBEsol+U search for the lowest filling of the orbitals, 2 runs (12 atoms, 16 k-points, spin-polarised, light settings): 9 s to 2.3 min each on 4 vCPUs (Intel Xeon).", "Our DFT code, PBEsol+U relaxation (12 atoms, 72 k-points, spin-polarised, 7 steps): 1.8 min on 4 vCPUs (Intel Xeon).", "Our DFT code, PBEsol+U single point with band energies (12 atoms, 216 k-points, bands at 80 k-points, spin-polarised): 25 s on 16 vCPUs (Intel Xeon).", "Our DFT code, PBEsol+U single point with band energies (12 atoms, 216 k-points, bands at 16 k-points, spin-polarised): 67 s on 4 vCPUs (Intel Xeon).", "Our DFT code, PBEsol+U DFPT permittivity and Born charges with their ground state (12 atoms, 150 k-points, 600-point k-mesh for the field's response in a reduced basis, 1,152-point k-mesh for the sum of the electric susceptibility, spin-polarised): 3.8 min on 16 vCPUs (Intel Xeon).", "phonopy, phonon spectrum and thermal properties from given force constants (12 atoms): 6 s on 4 vCPUs (Intel Xeon).", "phonopy, phonon density of states from given force constants (12 atoms): 2 s on 4 vCPUs (Intel Xeon).", "Together these used 67 vCPU-hours."]}}